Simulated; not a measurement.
{"formula": "ErAu2", "space_group": "I4/mmm", "property": "a structure, formation energy and energy above competing phases from up to four learned potentials", "method": {"name": "a look by learned potentials, starting from the crystal as relaxed in r²SCAN", "program": "UPET 0.3.1; MACE 0.3.16; ASE 3.30", "run_in": "the learned potential PET-OMat", "as_run": ["Learned potentials relaxed the crystal again, with its symmetry kept, so the structure and all values here come from their relaxations and not from DFT's. They give no moments and no gap. This is PET-OMat's structure."], "in_general": "Up to four learned potentials, and not DFT, relax the crystal, its elements and its likeliest competing phases: PET-MAD 1.6 and PET-OMATPES, which learned r²SCAN, and PET-OMat and MACE-MPA-0, which learned PBE. The first that suits it gives the values. None has dispersion or tells magnetic orders apart. For nine in ten dense, nonmagnetic crystals, volume was within 1% of r²SCAN's, and energy above competing phases within 25 meV per atom. ASE relaxes each structure, and our own scripts compare their energies. A gas is taken as a solid, with a fixed correction to r²SCAN's gas in the potentials that learned that functional.", "caveats": ["PET-OMat learned PBE, so this tool's usual accuracy against r²SCAN doesn't hold here. In our tests its volumes were typically 2% larger than r²SCAN's, and its formation energies up to 0.3 eV per atom higher, though most of that cancelled in the energy above competing phases.", "Our PAW files hold the 4f electrons of Er in the core, as those of a trivalent ion, so its 4f moments and levels are left out unless a method treats that shell by name."]}, "notes": ["potential | learned from | space group | volume (Å³ per atom) | formation energy (eV per atom) | height above the lowest mixture (meV per atom)", "PET-MAD is left out, since it didn't learn Er soundly. PET-OMATPES is left out, since it learned Er with 4f in the valence, where our DFT holds it in the core.", "PET-OMat learned PBE, so this tool's usual accuracy against r²SCAN doesn't hold here. In our tests its volumes were typically 2% larger than r²SCAN's, and its formation energies up to 0.3 eV per atom higher, though most of that cancelled in the energy above competing phases.", "Fixed settings of the potentials' relaxations of a crystal and its competing phases, unless a run says otherwise: BFGS moves the atoms and the cell together, in steps of up to 0.15 Å, until the forces are under 0.003 eV/Å or ten energies in a row lie within 0.04 meV per atom. It stops after 300 steps, or fewer in a cell of over 20 atoms, and has then settled only if its energy moved by under 2 meV per atom in the last fifth of those steps."], "structure": {"cell": {"a": 3.686, "c": 8.933}, "sites": [["Er", "2a", 0, 0, 0], ["Au", "4e", 0, 0, 0.3354]], "relaxed_in": "r²SCAN", "starting_structure": "a measured one from the Crystallography Open Database"}, "values": {"volume_in_a_learned_potential_at_its_own_relaxed_structure_in_Å³_per_atom": 20.72, "formation_energy_in_a_learned_potential_at_its_own_relaxed_structures_in_eV_per_atom": -0.899, "energy_above_competing_phases_in_a_learned_potential_at_its_own_relaxed_structures_in_meV_per_atom": -65}, "notes_on_the_results": {"notes": ["Learned potentials relaxed the crystal again, with its symmetry kept, so the structure and all values here come from their relaxations and not from DFT's. They give no moments and no gap. This is PET-OMat's structure.", "Relaxed ErAu₂: space group I4/mmm, 3 atoms in the primitive cell, 20.72 Å³ per atom, 14.99 g/cm³", "{\"group\": \"I4/mmm\", \"cell\": {\"a\": 3.721, \"c\": 8.979}, \"sites\": [[\"Er\", \"2a\", 0, 0, 0], [\"Au\", \"4e\", 0, 0, 0.3353]]}", "Neighbours: Er has 10 Au (2 at 3.01 and 8 at 3.02 Å). Au has 5 Au (1 at 2.96 and 4 at 3.04 Å) and 5 Er (1 at 3.01 and 4 at 3.02 Å). The shortest Er–Er distance is 3.72 Å.", "PET-OMat | PBE | I4/mmm | 20.72 | −0.899 | −65", "MACE-MPA-0 | PBE | I4/mmm | 20.91 | −0.889 | −80", "Each potential's energies are on its own scale. It relaxed the elements too, and the listed phases that were likeliest to compete: 3 compounds of other formulas. In PET-OMat the energy above these competing phases is −65 meV per atom, which is the height above the mixture.", "In each potential, the lowest mixture is 52% Er₇Au₁₀ (structure by analogy, space group Cmce) and 48% ErAu₃ (from the Materials Project, space group Pmmn), by atoms.", "Relaxing the crystal took 9 steps in PET-OMat and 9 steps in MACE-MPA-0."]}, "run_times": {"this_calculation": ["The learned potentials MACE-MPA-0 and PET-OMat, relaxation in each, 7 runs: from 7 s (3 atoms) to 19 s (34 atoms) on 4 vCPUs (Intel Xeon), summing to 80 s.", "The learned potentials MACE-MPA-0, PET-MAD, PET-OMat and PET-OMATPES, relaxation in each (1 atom): 28 s on 4 vCPUs (AMD EPYC).", "Together these used 7.2 vCPU-minutes."]}}